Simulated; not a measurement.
{"formula": "Co2Mn3Cr(PO4)6", "space_group": "P1", "property": "electric field gradients and quadrupole couplings", "method": {"name": "r²SCAN+U (U = 2.3 eV on Co, 1.7 eV on Mn and 1 eV on Cr)", "program": "dft", "known_error": "In our tests on 74 crystals, none a known magnet or with a U, 83 quadrupole couplings lay typically 10% from the measured ones, but small ones can be far off, and in four salts with nearly degenerate d orbitals Fe's Mössbauer splittings were mostly 1.6 to 3 times too large."}, "notes": ["The gradients are for atoms at rest. Vzz is the tensor's principal value of largest size. A coupling is the size of eQVzz/h, for the isotope's tabulated quadrupole moment Q (Stone, IAEA, INDC(NDS)-0833, 2021). A site's number counts its element's sites in the structure's order.", "The gradients are those of the magnetic state, whose order, uneven filling of the orbitals or slight distortion can give a site a gradient or an asymmetry that the structure's symmetry forbids. Where it makes a site's atoms differ, the largest is given. An NQR line leaves out the hyperfine field of that order, which would split it.", "The remaining notes are on the crystal's structure and ground state.", "In our tests on oxides, the gap in r²SCAN with a U missed measured ones by 0.5 eV on average, and was about as often too wide as too narrow.", "r²SCAN+U can choose the wrong magnetic order, or give one to a crystal that really has none.", "With a U, an order of the d orbitals can distort a crystal far more than it really does."], "caution": "Some of these results are doubtful; see the notes after them.", "values": {"sites": {"Co1": {"Vzz_1e21_V_per_m2": -8.39, "asymmetry": 0.07, "Vzz_axis": "at 75° to its shortest bond (to O)", "isotope": "59Co", "quadrupole_coupling_size_MHz": 85.2, "highest_NQR_line_MHz": 18.2}, "Co2": {"Vzz_1e21_V_per_m2": -7.57, "asymmetry": 0.87, "Vzz_axis": "at 55° to its shortest bond (to O)", "isotope": "59Co", "quadrupole_coupling_size_MHz": 76.8, "highest_NQR_line_MHz": 15.1}, "Mn1": {"Vzz_1e21_V_per_m2": -9.1, "asymmetry": 0.43, "isotope": "55Mn", "quadrupole_coupling_size_MHz": 72.6, "highest_NQR_line_MHz": 21.1}, "Mn2": {"Vzz_1e21_V_per_m2": -2.04, "asymmetry": 0.67, "isotope": "55Mn", "quadrupole_coupling_size_MHz": 16.3, "highest_NQR_line_MHz": 4.56}, "Mn3": {"Vzz_1e21_V_per_m2": 2.31, "asymmetry": 0.42, "isotope": "55Mn", "quadrupole_coupling_size_MHz": 18.5, "highest_NQR_line_MHz": 5.36}, "Cr": {"Vzz_1e21_V_per_m2": 1.45, "asymmetry": 0.73, "isotope": "53Cr", "quadrupole_coupling_size_MHz": 5.26, "highest_NQR_line_MHz": 2.85}, "P1": {"Vzz_1e21_V_per_m2": 1.29, "asymmetry": 0.38}, "P2": {"Vzz_1e21_V_per_m2": 1.87, "asymmetry": 0.77}, "P3": {"Vzz_1e21_V_per_m2": 1.91, "asymmetry": 0.77}, "P4": {"Vzz_1e21_V_per_m2": 2.11, "asymmetry": 0.66}, "P5": {"Vzz_1e21_V_per_m2": 1.59, "asymmetry": 0.36}, "P6": {"Vzz_1e21_V_per_m2": -3.0, "asymmetry": 0.88}, "O1": {"Vzz_1e21_V_per_m2": 10.1, "asymmetry": 0.95, "isotope": "17O", "quadrupole_coupling_size_MHz": 6.25, "highest_NQR_line_MHz": 1.67}, "O2": {"Vzz_1e21_V_per_m2": -10.7, "asymmetry": 0.94, "isotope": "17O", "quadrupole_coupling_size_MHz": 6.61, "highest_NQR_line_MHz": 1.77}, "O3": {"Vzz_1e21_V_per_m2": 10.4, "asymmetry": 0.15, "isotope": "17O", "quadrupole_coupling_size_MHz": 6.42, "highest_NQR_line_MHz": 1.92}, "O4": {"Vzz_1e21_V_per_m2": 11.2, "asymmetry": 0.21, "isotope": "17O", "quadrupole_coupling_size_MHz": 6.95, "highest_NQR_line_MHz": 2.07}, "O5": {"Vzz_1e21_V_per_m2": 10.0, "asymmetry": 0.79, "isotope": "17O", "quadrupole_coupling_size_MHz": 6.19, "highest_NQR_line_MHz": 1.69}, "O6": {"Vzz_1e21_V_per_m2": 9.96, "asymmetry": 0.46, "isotope": "17O", "quadrupole_coupling_size_MHz": 6.16, "highest_NQR_line_MHz": 1.78}, "O7": {"Vzz_1e21_V_per_m2": 10.4, "asymmetry": 0.14, "isotope": "17O", "quadrupole_coupling_size_MHz": 6.45, "highest_NQR_line_MHz": 1.93}, "O8": {"Vzz_1e21_V_per_m2": 10.8, "asymmetry": 0.2, "isotope": "17O", "quadrupole_coupling_size_MHz": 6.67, "highest_NQR_line_MHz": 1.99}, "O9": {"Vzz_1e21_V_per_m2": -10.7, "asymmetry": 0.94, "isotope": "17O", "quadrupole_coupling_size_MHz": 6.62, "highest_NQR_line_MHz": 1.77}, "O10": {"Vzz_1e21_V_per_m2": 9.8, "asymmetry": 0.83, "isotope": "17O", "quadrupole_coupling_size_MHz": 6.07, "highest_NQR_line_MHz": 1.65}, "O11": {"Vzz_1e21_V_per_m2": 10.6, "asymmetry": 0.14, "isotope": "17O", "quadrupole_coupling_size_MHz": 6.58, "highest_NQR_line_MHz": 1.97}, "O12": {"Vzz_1e21_V_per_m2": 12.4, "asymmetry": 0.22, "isotope": "17O", "quadrupole_coupling_size_MHz": 7.66, "highest_NQR_line_MHz": 2.28}, "O13": {"Vzz_1e21_V_per_m2": -10.7, "asymmetry": 0.89, "isotope": "17O", "quadrupole_coupling_size_MHz": 6.62, "highest_NQR_line_MHz": 1.78}, "O14": {"Vzz_1e21_V_per_m2": 10.0, "asymmetry": 0.78, "isotope": "17O", "quadrupole_coupling_size_MHz": 6.21, "highest_NQR_line_MHz": 1.7}, "O15": {"Vzz_1e21_V_per_m2": 12.4, "asymmetry": 0.23, "isotope": "17O", "quadrupole_coupling_size_MHz": 7.69, "highest_NQR_line_MHz": 2.28}, "O16": {"Vzz_1e21_V_per_m2": 12.6, "asymmetry": 0.2, "isotope": "17O", "quadrupole_coupling_size_MHz": 7.8, "highest_NQR_line_MHz": 2.32}, "O17": {"Vzz_1e21_V_per_m2": -10.7, "asymmetry": 0.91, "isotope": "17O", "quadrupole_coupling_size_MHz": 6.64, "highest_NQR_line_MHz": 1.78}, "O18": {"Vzz_1e21_V_per_m2": -10.6, "asymmetry": 0.88, "isotope": "17O", "quadrupole_coupling_size_MHz": 6.54, "highest_NQR_line_MHz": 1.76}, "O19": {"Vzz_1e21_V_per_m2": 12.2, "asymmetry": 0.26, "isotope": "17O", "quadrupole_coupling_size_MHz": 7.56, "highest_NQR_line_MHz": 2.24}, "O20": {"Vzz_1e21_V_per_m2": 12.3, "asymmetry": 0.26, "isotope": "17O", "quadrupole_coupling_size_MHz": 7.6, "highest_NQR_line_MHz": 2.25}, "O21": {"Vzz_1e21_V_per_m2": 9.84, "asymmetry": 0.94, "isotope": "17O", "quadrupole_coupling_size_MHz": 6.09, "highest_NQR_line_MHz": 1.63}, "O22": {"Vzz_1e21_V_per_m2": -10.6, "asymmetry": 0.89, "isotope": "17O", "quadrupole_coupling_size_MHz": 6.58, "highest_NQR_line_MHz": 1.77}, "O23": {"Vzz_1e21_V_per_m2": 9.07, "asymmetry": 0.18, "isotope": "17O", "quadrupole_coupling_size_MHz": 5.61, "highest_NQR_line_MHz": 1.67}, "O24": {"Vzz_1e21_V_per_m2": 12.8, "asymmetry": 0.21, "isotope": "17O", "quadrupole_coupling_size_MHz": 7.9, "highest_NQR_line_MHz": 2.35}}}, "structure": {"cell": {"a": 8.292, "b": 8.364, "c": 8.408, "alpha": 119.55, "beta": 90.29, "gamma": 119.17}, "sites": [["Co", "1a", 0, 0, 0], ["Co", "1a", 0.4962, 0.9946, 0.4944], ["Mn", "1a", 0.134, 0.7083, 0.8524], ["Mn", "1a", 0.6393, 0.7129, 0.3552], ["Mn", "1a", 0.8541, 0.2791, 0.137], ["Cr", "1a", 0.3561, 0.2771, 0.6365], ["P", "1a", 0.0361, 0.7812, 0.5322], ["P", "1a", 0.2467, 0.4953, 0.0376], ["P", "1a", 0.4594, 0.2145, 0.25], ["P", "1a", 0.5385, 0.7895, 0.7478], ["P", "1a", 0.7462, 0.496, 0.9579], ["P", "1a", 0.9488, 0.1984, 0.4491], ["O", "1a", 0.0437, 0.8098, 0.7293], ["O", "1a", 0.0783, 0.3148, 0.057], ["O", "1a", 0.1119, 0.1749, 0.4821], ["O", "1a", 0.1937, 0.6312, 0.0093], ["O", "1a", 0.2374, 0.9592, 0.55], ["O", "1a", 0.2614, 0.0536, 0.0927], ["O", "1a", 0.3025, 0.3665, 0.8779], ["O", "1a", 0.3767, 0.8177, 0.8029], ["O", "1a", 0.4081, 0.6693, 0.2398], ["O", "1a", 0.4477, 0.1721, 0.4102], ["O", "1a", 0.507, 0.5744, 0.6945], ["O", "1a", 0.513, 0.4485, 0.3315], ["O", "1a", 0.5618, 0.8274, 0.5818], ["O", "1a", 0.5859, 0.3138, 0.7603], ["O", "1a", 0.6153, 0.1806, 0.1746], ["O", "1a", 0.6757, 0.6091, 0.1168], ["O", "1a", 0.7406, 0.9757, 0.9129], ["O", "1a", 0.7446, 0.0059, 0.4196], ["O", "1a", 0.8169, 0.377, 0.9962], ["O", "1a", 0.8808, 0.818, 0.4954], ["O", "1a", 0.9113, 0.6853, 0.9492], ["O", "1a", 0.9334, 0.168, 0.2487], ["O", "1a", 0.9673, 0.4049, 0.6042], ["O", "1a", 0.9942, 0.5571, 0.371]], "relaxed_in": "r²SCAN+U (U = 2.3 eV on Co, 1.7 eV on Mn and 1 eV on Cr)", "starting_structure": "a calculated one from the Materials Project"}, "ground_state": {"method": "r²SCAN+U", "program": "dft", "energy_above_hull_meV_per_atom": 24, "magnetic_order": "ferrimagnetic", "kind_of_order_is_decided_in_this_method": false}, "notes_on_the_results": {"notes": ["By Löwdin's projections, Co1's d orbitals hold 7.18 electrons, and dxy + dx²−y² − (dxz + dyz)/2 − dz² is −0.27, with z along the axis of Vzz; Co2's d orbitals hold 7.18 electrons, and dxy + dx²−y² − (dxz + dyz)/2 − dz² is −0.23, with z along the axis of Vzz. These counts move charge from anions to cations, so they compare only between sites with like neighbours, and to about 0.03 electron. A positive imbalance makes Vzz more positive, but uneven p orbitals, which aren't counted, often outweigh it.", "Where the asymmetry is near 1, Vzz's sign and axis say little.", "The remaining notes are on the crystal's structure and ground state.", "The crystal's relaxation began in space group R3 with 36 atoms in the primitive cell, and didn't keep that symmetry.", "The magnetic order is undecided, since the lowest states are too close to rank with confidence.", "In rougher runs, whose k-points may differ, another magnetic order lies only 2.3 meV per Co or Mn or Cr atom above the one that is given, and has a gap in r²SCAN+U that is about 0.3 eV wider.", "The electrons with a U may settle in several states, and this is the lowest that a search found in this cell."]}, "run_times": {"this_property": ["r²SCAN+U single point with electric field gradients (36 atoms, 144 k-points, spin-polarised): 5.4 min on 16 vCPUs (AMD EPYC).", "r²SCAN+U single point (36 atoms, 144 k-points, spin-polarised): 6.9 min on 16 vCPUs (AMD EPYC).", "Together these used 3.3 vCPU-hours."]}}